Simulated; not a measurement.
{"formula": "BaTe", "space_group": "Fm-3m", "property": "point defect", "of": {"defect": "Na on Ba's site"}, "method": {"name": "HSE06 supercell at one k-point, with the atoms held where r²SCAN+rVV10 left them after a search in PBEsol, and corrected for its size", "program": "VASP 6.6.1, with our DFT code for the band gap and the permittivities, and pydefect 0.10.1 for the correction", "known_error": "Only two deep acceptors' levels were checked, which were 0.06 and 0.13 eV deeper than measured; it binds localised holes less deeply than our study in r²SCAN, by up to 2 eV in the widest gaps."}, "notes": ["Charges from +1 to −1 were calculated, in a supercell of 54 atoms whose images lie 14.9 Å apart. There, at one mean-value k-point, away from Γ, VASP relaxed ten defect structures with PBEsol, and then, with r²SCAN+rVV10, the best at each charge that the defect held. A relaxation stops, often at its first step in the second functional, once it is predicted to gain under 4 meV more in the first or 8 meV in the second, and that gain is counted. One that runs out of steps may have up to 50 meV left. The size correction (after Kumagai and Oba) uses a static permittivity of 11.1.", "This Na has no valence electron left to give once the defect's charge is −1, so at +1 the further holes are on the host's atoms. Only the nearest neighbours are listed, so longer bonds may be left out.", "The remaining notes are on the crystal's structure and ground state.", "The gap in r²SCAN+rVV10 is typically 20 to 30% too narrow, by our tests.", "With spin–orbit coupling a gap in r²SCAN+rVV10 is usually too narrow, so it needn't be nearer the real one than the gap without."], "caution": "Some of these results are doubtful; see the notes after them.", "structure": {"cell": {"a": 7.016}, "sites": [["Ba", "4a", 0, 0, 0], ["Te", "4b", 0.5, 0.5, 0.5]], "relaxed_in": "r²SCAN+rVV10", "starting_structure": "a measured one from the Crystallography Open Database"}, "values": {"host_band_gap_eV": 2.3, "stable_charges": [1, -1], "further_charges_may_be_stable": true, "transition_levels": [{"charges": "+1/-1", "above_valence_band_eV": 0.12, "below_conduction_band_eV": 2.18}]}, "ground_state": {"method": "r²SCAN+rVV10", "program": "our DFT code", "energy_above_hull_meV_per_atom": 0, "magnetic_order": "none"}, "notes_on_the_results": {"notes": ["VASP then ran HSE06 on three of the defect's structures and on the perfect cell, with the atoms held. Those are the states that were stable in r²SCAN or might become so, and the hybrid hasn't tested any other charge. The valence-band top is the perfect cell's highest level, moved by r²SCAN's step from its k-point to the true top, and the gap of 2.3 eV is HSE06's by our DFT code. These values leave out spin–orbit coupling, which narrows the ground state's gap by 0.26 eV.", "As the Fermi level rises through the gap, the defect's charge goes from +1 to −1. (+1/−1) lies 0.12 eV above the valence-band top and 2.18 eV below the conduction-band bottom. It takes more than one electron at once, but there the charge 0 lies 0.05 eV higher by a hydrogen-like estimate, so near that a negative U isn't shown.", "Counting from the valence-band top, the study from r²SCAN+rVV10's energies, in the same gap, has (0/−1) at 0.29 eV. That study's energy at a charge of 0 isn't plain r²SCAN's, whose self-interaction tends to spread a carrier. The trapped hole's energy is taken from its orbital, as calculated in the same structure without that carrier.", "At a charge of −1, it has 6 Te at 3.49 to 3.55 Å, where Ba had 6 Te at 3.51 Å. At a charge of +1, it has 6 Te at 3.12 to 3.60 Å, where Ba had 6 Te at 3.51 Å, and lies 0.7 Å off the site, and 2 Te atoms have moved 1.1 Å towards the defect's site, and two Te have formed a bond of 2.83 Å.", "No starting structure put a second hole into the first one's distortion, so a state with two may lie lower than any here, which would deepen its level or add one.", "A charge of 0 came out stable in r²SCAN, and here its energy is only an estimate, so the level that skips it may be false."]}, "run_times": {"this_property": ["Our DFT code, r²SCAN single point, 2 runs (2 atoms): 5 s (5×5×5 k-mesh) and 5 s (432 k-points) on 4 vCPUs (AMD EPYC).", "Our DFT code, r²SCAN single point with band energies, 4 runs (2 atoms): from 3 s (5×5×5 k-mesh, bands at 12 k-points) to 5 s (6×6×6 k-mesh, bands at 4 k-points) on 4 vCPUs, summing to 16 s.", "Our DFT code, HSE06 single point with band energies (2 atoms, 5×5×5 k-mesh, bands at 1 k-point): 9 s on 16 vCPUs (AMD EPYC).", "Our DFT code, r²SCAN DFPT Γ-point phonons, permittivity and Born charges with their ground state (2 atoms, 6×6×6 k-mesh, further k-points of its own for the field's response): 11 s on 4 vCPUs (Intel Xeon 6975P-C).", "pydefect, finite-size charge corrections, 14 runs: 2 to 6 s each on 4 vCPUs, summing to 41 s.", "Its runs, timed or not, include those on the perfect crystal, and the semilocal search for the defect's structures."]}}